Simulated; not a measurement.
{"formula": "Zn12Sn", "space_group": "I4/mmm", "property": "Bader charges", "method": {"name": "r²SCAN, with Bader's analysis of the density", "program": "our DFT code", "known_error": "In our tests on over 100 crystals, our DFT code's and VASP's mean charges of an element differed by 0.01 e in the median, and by about 0.3 e at most, in perchlorates, where our DFT code's match a calculation with all the electrons."}, "notes": ["Sites are numbered by element in the order of the structure's list, and are given only where an element's atoms differ by 0.05 e or more.", "A Bader charge is not an oxidation state: in a salt it's usually smaller, and in an alloy it also counts how the atoms share the space.", "Our own script averages the atoms' charges, and gives any maximum of the density on a bond between two like atoms of a non-metal or metalloid to those atoms.", "Electrons between the atoms, as in an electride, count as an atom's unless the density has a maximum there.", "The values leave out spin–orbit coupling.", "The remaining notes are on the crystal's structure and ground state.", "r²SCAN puts grey tin, the reference for Sn, about 0.1 eV per atom too far below white tin, the metal (against the real difference in Mehl et al., arXiv:2010.07168). So a metal's formation energy can be about 0.1 eV too high for each Sn atom, as our fit to measured intermetallics also finds, with a wide scatter. That changes its energy above the hull only where elemental Sn is a competing phase."], "values": {"mean_charges_e": {"Zn": -0.02, "Sn": 0.29}, "charges_of_unlike_sites_e": {"Zn1": -0.06, "Zn2": 0.02, "Zn3": -0.03}, "mean_basin_volumes_Å3": {"Zn": 14.9, "Sn": 23.9}}, "structure": {"cell": {"a": 8.889, "c": 5.141}, "sites": [["Zn", "8f", 0.25, 0.25, 0.25], ["Zn", "8i", 0.3542, 0, 0], ["Zn", "8j", 0.2751, 0.5, 0], ["Sn", "2a", 0, 0, 0]], "relaxed_in": "r²SCAN", "starting_structure": "a calculated one from the Alexandria database"}, "ground_state": {"method": "r²SCAN", "program": "our DFT code", "energy_above_hull_meV_per_atom": 79, "magnetic_order": "none"}, "run_times": {"this_property": ["Our DFT code, r²SCAN single point with Bader charges (13 atoms, 500 k-points): 46 s on 4 vCPUs (AMD EPYC)."]}}